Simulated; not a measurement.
{"formula": "BaLuFe4O7", "space_group": "P2_1", "property": "magnetic ordering temperature, exchange couplings and magnons", "method": {"name": "r²SCAN linear response, with a classical Monte Carlo", "program": "The DFT code and UppASD 6.0.2"}, "notes": ["These values belong to the calculated collinear order, which may well not be the real one, and another order would have others.", "The spins are turned slightly, with all the electrons free to relax, and the energy is mapped on E = −Σ J e·e over pairs of unit vectors, so a positive J favours parallel spins.", "The response leaves out the U with which the crystal was relaxed.", "The model leaves out anisotropy, which can hold a collinear order against a small gain.", "The Curie–Weiss temperature is much rougher than an ordering temperature, and can have the wrong sign where couplings compete.", "A coupling's neighbours are the number of such pairs that an atom of its first site has, on average.", "An element's sites are numbered as they come in the structure.", "The remaining notes are on the crystal's structure and ground state.", "In our tests on oxides, the gap in r²SCAN with a U missed measured ones by 0.5 eV on average, and was about as often too wide as too narrow.", "r²SCAN+U can choose the wrong magnetic order, or give one to a crystal that really has none.", "With a U, an order of the d orbitals can distort a crystal far more than it really does."], "caution": "The crystal's structure or ground state is in some doubt; see the notes after the results.", "structure": {"cell": {"a": 6.248, "b": 9.087, "c": 6.257, "beta": 90.95}, "sites": [["Ba", "2a", 0.2313, 0, 0.2643], ["Lu", "2a", 0.2455, 0.7475, 0.7504], ["Fe", "2a", 0.0081, 0.1267, 0.7673], ["Fe", "2a", 0.2478, 0.3734, 0.4973], ["Fe", "2a", 0.2835, 0.3696, 0.9739], ["Fe", "2a", 0.4957, 0.1285, 0.7349], ["O", "2a", 0.0294, 0.7577, 0.4629], ["O", "2a", 0.0419, 0.2241, 0.0353], ["O", "2a", 0.2203, 0.5062, 0.742], ["O", "2a", 0.2377, 0.5046, 0.234], ["O", "2a", 0.2432, 0.9975, 0.7221], ["O", "2a", 0.438, 0.7784, 0.0482], ["O", "2a", 0.4641, 0.2243, 0.4385]], "relaxed_in": "r²SCAN+U (U = 2.5 eV on Fe)", "starting_structure": "a calculated one from the Materials Project"}, "values": {"curie_temperature_K": null, "mean_field_temperature_K": 367, "curie_weiss_temperature_K": -343, "model_keeps_the_order": false, "magnon_bandwidth_meV": null, "mean_spins_with_what_they_induce_μB": {"Fe1": 4.64, "Fe4": 3.82, "Fe3": 3.99, "Fe2": 3.82}, "chief_couplings": [{"pair": "Fe4–Fe3", "distance_Å": 2.98, "neighbours": 1, "spins": "opposed", "J_meV": -39.7}, {"pair": "Fe3–Fe2", "distance_Å": 2.99, "neighbours": 1, "spins": "opposed", "J_meV": -22.4}, {"pair": "Fe1–Fe4", "distance_Å": 3.06, "neighbours": 1, "spins": "opposed", "J_meV": -36.8}, {"pair": "Fe1–Fe4", "distance_Å": 3.2, "neighbours": 1, "spins": "opposed", "J_meV": -13.8}, {"pair": "Fe1–Fe3", "distance_Å": 3.07, "neighbours": 1, "spins": "parallel", "J_meV": 34.4}, {"pair": "Fe1–Fe3", "distance_Å": 3.39, "neighbours": 1, "spins": "parallel", "J_meV": -11.7}, {"pair": "Fe4–Fe2", "distance_Å": 3.08, "neighbours": 1, "spins": "parallel", "J_meV": -17.3}, {"pair": "Fe4–Fe2", "distance_Å": 3.18, "neighbours": 1, "spins": "parallel", "J_meV": -9.9}, {"pair": "Fe1–Fe2", "distance_Å": 3.24, "neighbours": 1, "spins": "opposed", "J_meV": -27.2}]}, "ground_state": {"method": "r²SCAN+U", "program": "dft", "energy_above_hull_meV_per_atom": 33, "magnetic_order": "ferrimagnetic", "kind_of_order_is_decided_in_this_method": false}, "notes_on_the_results": {"notes": ["In this calculation it is an insulator, with a gap of 0.33 eV. That is judged on a k-mesh, between whose points so narrow a gap may close. The moments on O2 (0.26 μB), O7 (0.18 μB) and O1 (0.11 μB) count as induced, and not as spins. Induced moments are by Hirshfeld's partitioning.", "All of one atom's couplings add up to: Fe1 +113, Fe4 +76.3, Fe3 +110, Fe2 +45.1 meV. In such a sum each counts as positive where it favours this order. The model fades them out between 7 and 14 Å, and each sum is of the faded ones, though the chief couplings are given whole. In the model, parallel spins lie 89 meV per spin above this order, with the structure held.", "Cooling periodic samples in UppASD finds nothing that counts as another order, but minimising the model's energy in our own scripts finds a coplanar state, such as a spiral, 0.04 meV per spin below this order. That gain is 0.1% of that state's energy. In that state the Fe3–Fe2 pairs at 3.29 Å that are opposed in this order have a mean cosine of −0.71, and the Fe1–Fe3 pairs at 3.39 Å that are parallel in this order have a mean cosine of +0.63.", "In a classical Monte Carlo (UppASD) a sample that wasn't shaped for the lower state orders at 81 K, against 367 K in mean field. Since that state isn't the collinear order that was calculated, only the mean-field figure, which is nearly the same for both, is given as a value. In one direction the order has next to no stiffness, so the Monte Carlo's figure depends much on the shape of the sample that was simulated, and isn't given as a value. In a ferrimagnet the Curie–Weiss temperature describes only the susceptibility far above the transition, and says little about the transition itself.", "The response is on a k-mesh of 90 points, with a smearing of 0.05 eV.", "With the same couplings, quantum spins that all had one S would have mean-field and Curie–Weiss temperatures (S + 1)/S times as large as these classical ones. But the model's moments differ in size, and if the real spins do too, no such factor holds.", "For Cr, Mn, Fe and Ni, r²SCAN's couplings are usually too strong (judging by Alaei et al., arXiv:2504.15764). Classical spins order too low, which partly hides that in the temperature.", "The remaining notes are on the crystal's structure and ground state.", "The crystal's relaxation began in space group I-4 with 13 atoms in the primitive cell, and didn't keep that symmetry.", "The lowest calculated mixture of competing phases rests on the fitted energy of Fe, with which that metal's compounds are usually off by 0.1 eV for each of its atoms, and seldom by over 0.3. Alloys and other metal-rich compounds of Fe are left out in r²SCAN+U, and one of them might lower the mixture.", "The magnetic order is undecided, since the runs disagree on how the lowest states rank.", "Against the structure on which the magnetic orders were first compared, the lowest one's relaxation strains the crystal by up to 2.7% and shifts atoms by up to 0.19 Å."]}, "run_times": {"this_property": ["r²SCAN single point (26 atoms, 36 k-points, spin-polarised, light settings): 42 s on 16 vCPUs (AMD EPYC).", "r²SCAN single point with exchange couplings (26 atoms, 90 k-points, spin-polarised): 11 min on 16 vCPUs (Intel Xeon).", "UppASD, classical Heisenberg Monte Carlo temperature scan with the model's ground state (8 spins and 1,048 couplings per cell, supercells of some thousands of spins): 5.2 min on 2 vCPUs (AMD EPYC).", "Together these used 3.3 vCPU-hours."]}}